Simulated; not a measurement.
{"material": "amorphous La₀.₆B₀.₄O₁.₅ on GaN", "family": "amorphous insulators on GaN and silicon carbide", "design": {"channel": "GaN", "host": "La", "guest": "B", "share": 0.4, "nitrogen": 0}, "what": "band alignment of amorphous La₀.₆B₀.₄O₁.₅ on GaN(0001)", "method": "The line-up is the mean of 10 stacks in r²SCAN, and the insulator's edges are the median of 6 vibrating cells in dielectric-dependent PBE0. All were quenched with the learned potential PET-MAD. The channel's edges are HSE06's, with spin–orbit coupling. The code is our DFT code, but for the channel's lattice and spin–orbit shift and the permittivity, which are VASP's. The interfaces are abrupt, with no interlayer. A stack has a gap if r²SCAN gives it over 0.3 eV at its one k-point. The others are averaged in, and the barriers are unsound if they are the majority. The optical permittivity is from r²SCAN in VASP.", "check_against_measurements": {"summary": "Barriers for holes were compared with 18 photoemission values from three groups, mostly of simple oxides on GaN. A change of insulator within one group's values was 0.63 eV off, against 1.03 eV for predicting no change, but among the metal oxides alone it was hardly better than predicting no change. Barriers for electrons failed the same check (1.6 eV off, no better than no change), and oxynitrides, the interface's own dipole and the other properties are unchecked.", "properties": {"barrier for holes": {"bar": "missed, with an error in a change of 0.63 eV, where 0.5 was allowed and predicting no change gives 1.03", "least_change_taken_as_resolved": "0.65 eV"}}, "failed": {"barrier for electrons": "an error in a change of 1.63 eV, against a bar of 0.50 and 1.60 for predicting no change"}}, "known_limit": "Against 12 measured cases on GaN and SiC, ten of this method's conduction edges were within about 0.8 eV, as often high as low. MgO's was about 3 eV too low, and that of an oxide of Al and Ti 1.5 eV too high. So a change in the barrier for electrons between insulators was no better than predicting none.", "caveats": ["By our own rule, a cell is partly crystallised if its cations' strongest Bragg peak is over half a perfect crystal's. Glassy ones have 0.15 to 0.4 of it, and some lie between.", "The hybrid's gaps of these glasses can miss those of real films by about 2 eV either way. Silica's is 9.9 eV against a measured 8.9 (Afanas'ev and Stesmans, 2000), and MgO's barriers on GaN are 2.3 eV for holes and 0.1 for electrons, against a measured 1.2 and 2.8 (Supardan and colleagues, 2019)."], "against_photoemission": "This very pair wasn't compared. In the check's La₂O₃ on GaN, the barrier for holes is 0.97 eV below one group's measured value. This design may miss by another amount.", "percent_of_stacks_with_a_gap": 100.0, "channel_gap_ev": 3.154, "values": {"electron_barrier_ev": 2.377, "hole_barrier_ev": 0.874, "insulator_gap_ev": 6.404, "density_g_cm3": 5.107, "optical_permittivity": 3.511}, "standard_errors_of_sampling": {"electron_barrier_ev": 0.083, "hole_barrier_ev": 0.079, "insulator_gap_ev": 0.023, "density_g_cm3": 0.057, "optical_permittivity": 0.022}, "partly_crystallised_but_counted_with_the_rest": {"stacks": "0 of 10", "cells_of_the_glass": "0 of 6"}, "definitions": "The barrier for holes is the channel's valence edge less the insulator's, and that for electrons is the insulator's conduction edge less the channel's. By our own rule, the glass's valence edge passes over one filled level for every 20 anions, which in oxides usually puts it 0.2 to 0.7 eV under the highest, and with nitrogen can put it further. Its conduction edge passes over up to as many empty levels that are spread over fewer than ten atoms.", "run_times": ["r²SCAN and HSE06 on the channel's crystal in our DFT code (4 atoms): 11 s on 16 vCPUs (Intel Xeon).", "melt, quench and vibrations of the glass with PET-MAD, 6 runs (100 atoms): 2,052 to 2,520 s each on 4 vCPUs (AMD EPYC).", "r²SCAN relaxation of the glass in our DFT code, 6 runs (100 atoms): 241 to 827 s each on 16 vCPUs (AMD EPYC).", "levels of the glass in our DFT code, once with HSE06 and twice with dielectric-dependent PBE0, 6 runs (100 atoms): 228 to 467 s each on 16 vCPUs (AMD EPYC).", "melt and quench of the insulator on the channel with PET-MAD, 10 runs (282 atoms): 700 to 1,609 s each on 16 vCPUs (AMD EPYC, Intel Xeon).", "r²SCAN relaxation of the stack in our DFT code, 10 runs (372 atoms): 352 to 2,096 s each on 16 vCPUs (AMD EPYC, Intel Xeon)."]}